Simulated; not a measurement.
{"formula": "Na4Ce3TbS8", "space_group": "R-3m", "property": "a calculation that gave no result", "of": {"calculation": "a calculation of field gradients", "settings": {"element": "Na", "spin_orbit": false}}, "method": {"name": "a calculation of field gradients, for the crystal as relaxed in r²SCAN", "program": "our DFT code"}, "notes": ["The remaining notes are on the crystal's structure and ground state.", "Tb is calculated as trivalent, with its 4f electrons held in the core, so their moment and levels are left out. Its PAW file is pslibrary's, regenerated with an added f projector that was set by agreement with VASP.", "r²SCAN leaves the 4f electron of trivalent Ce at the Fermi level, which can make an insulator a metal. A partly filled 4f shell has several states in r²SCAN, and a calculation can end in one that is up to 0.1 eV per atom above the lowest.", "Beside the open 4f shell of trivalent Ce, Eu or Yb, the gap in r²SCAN usually opens at the 4f levels, and was 4 to 8 times too narrow in our tests on five oxides.", "r²SCAN can choose the wrong magnetic order, or give one to a crystal that really has none."], "caution": "The crystal's structure or ground state is in some doubt; see the notes after the results.", "structure": {"cell": {"a": 8.249, "c": 19.869}, "sites": [["Na", "3a", 0, 0, 0], ["Na", "9e", 0.5, 0, 0], ["Ce", "9d", 0.5, 0, 0.5], ["Tb", "3b", 0, 0, 0.5], ["S", "6c", 0, 0, 0.2455], ["S", "18h", 0.1626, 0.8374, 0.5774]], "relaxed_in": "r²SCAN", "starting_structure": "a calculated one from the Alexandria database"}, "ground_state": {"method": "r²SCAN", "program": "our DFT code", "energy_above_hull_meV_per_atom": 4, "magnetic_order_without_the_4f_moments_of_Tb": "ferromagnetic", "kind_of_order_is_decided_in_this_method": false}, "notes_on_the_results": {"notes": ["The electrons settled in another state when they were calculated again.", "The remaining notes are on the crystal's structure and ground state.", "The magnetic order is undecided, since the lowest states are too close to rank with confidence.", "The gap depends on the order: in r²SCAN and on the same k-points, another state, with opposed spins and no net moment, has a gap that is 0.06 eV wider."]}, "run_times": {"this_calculation": ["Our DFT code, r²SCAN single point with electric field gradients, 2 runs (16 atoms, 128 k-points, spin-polarised): 96 s to 2.4 min each on 16 vCPUs (Intel Xeon)."]}}